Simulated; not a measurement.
{"formula": "SnO", "space_group": "P4/nmm", "property": "a dopant's or impurity's charge states, levels and formation energy", "of": {"defect": "Bi on Sn's site"}, "series": ["Guests on Sn's site in SnO (P4/nmm)", "Bi on Sn's site in different crystals"], "results": {"r²SCAN+rVV10": {"method": {"name": "r²SCAN+rVV10 supercell at one k-point, searched from several starting structures in PBEsol, corrected for its size, and set against HSE06's band edges, with the energies of the states that are stable or nearly so from a larger supercell of 100 atoms at four k-points", "program": "VASP 6.6.1 for the supercells and the alignment of the band edges, and our DFT code for the host's permittivities, gap in HSE06 and competing phases, with our own scripts for the search, the relaxations and the size correction", "known_error": "As it's run here, 16 levels of single donors were 0.12 eV from measured ones on average, or 39% of their mean depth. It gave no value for 4 more, which may be the harder ones. For impurities of all sorts it missed our pass mark in Ge, since it lacked over a fifth of the levels and it often mistook the change from one guest to another: 29 levels were 24% of the gap off on average, and mostly too high. The tests of the method as it's run here weren't blind: the calculation, and our rules for which values count, were refined after results on those cases had been seen, though nothing was fitted to them. With earlier builds and no larger supercell, a blind test missed our pass mark on 20 donors, whose depths were 0.15 eV from measured ones on average (75% of the mean depth). Formation energies were checked only for 8 interstitial 3d metals in Si, and were 0.43 eV (16%) from measured ones on average, and mostly too low.", "formation_energies": "They are VASP's, all raised by 0.02 eV, which is our DFT code's difference from it on single points at a charge of +1, each with its own elements. That is because VASP's PAW files here are lighter."}, "values": {"host_band_gap_in_HSE06_eV": 0.27, "stable_charges": [1, 0], "transition_levels": [{"charges": "+1/0", "rests_on": "a hydrogen-like model with r²SCAN's band mass", "above_valence_band_eV": 0.26, "below_conduction_band_eV": 0.01, "kind": "shallow donor"}], "formation_energy_with_fermi_level_at_valence_band_top_eV": {"+1": 1.03, "0": 1.29}, "formation_energy_with_fermi_level_in_mid_gap_eV": 1.17, "growth_for_these_energies": {"favours_the_defect": "most", "chemical_potentials_from_elements_at_0_K_eV": {"Bi": 0.0, "Sn": 0.0}, "in_equilibrium_with": ["the phases into which the crystal would decompose, in its place", "elemental Bi", "elemental Sn"]}}, "bader_charges": {"method": "Bader's partition of r²SCAN+rVV10's density in our DFT code, on VASP's structures and spins, in units of e. They are usually much smaller than formal charges.", "by_the_cell's_charge": {"+1": {"guest": 1.72, "atom_that_it_replaces": 1.33, "nearest_neighbours": [{"element": "O", "count": 4, "mean_charge": -1.3, "in_the_perfect_crystal": -1.33}]}}}, "second_code": {"method": "Our DFT code repeated the stable states in r²SCAN+rVV10 as single points on VASP's structures and spins, with its own PAW files and its own energies of the elements. It then searched each for a lower electronic state, with the spin free and the atoms held. The structures, the band edges, any change in a larger supercell and any hydrogen-like estimate are taken from the first calculation, so those aren't checked.", "formation_energy_from_the_elements_in_mid_gap": {"VASP_eV": 1.15, "dft_eV": 1.17, "difference_as_percent": 1.4}, "search_by_charge": {"+1": "It found no state more than 0.05 eV lower."}}}, "HSE06": {"method": {"name": "HSE06 supercell at one k-point, with the atoms relaxed from where r²SCAN+rVV10 left them after a search in PBEsol, and corrected for its size, with r²SCAN+rVV10's changes of energy in a larger supercell of 100 atoms at four k-points", "program": "Our DFT code, after the semilocal runs in VASP 6.6.1, with our own scripts for the search, the relaxations and the size correction", "known_error": "As it's run here, 19 levels of single donors were 0.10 eV from measured ones on average, or 32% of their mean depth. It gave no value for 1 more, which may be the harder ones. For impurities of all sorts it missed our pass mark in Ge, since it lacked over a fifth of the levels and it often mistook the change from one guest to another: 30 levels were 24% of the gap off on average, and mostly too high. The tests of the method as it's run here weren't blind: the calculation, and our rules for which values count, were refined after results on those cases had been seen, though nothing was fitted to them. With an earlier build of VASP, no larger supercell and the atoms held, a blind test missed our pass mark on 20 donors, whose depths were 0.13 eV from measured ones on average (59% of the mean depth)."}, "values": {"host_band_gap_eV": 0.33, "stable_charges": [1, 0], "transition_levels": [{"charges": "+1/0", "rests_on": "a hydrogen-like model with r²SCAN's band mass", "above_valence_band_eV": 0.32, "below_conduction_band_eV": 0.01, "kind": "shallow donor"}]}}, "DD-RSH-CAM": {"method": {"name": "DD-RSH-CAM supercell at one k-point, with the atoms relaxed from where r²SCAN+rVV10 left them after a search in PBEsol, and corrected for its size, with r²SCAN+rVV10's changes of energy in a larger supercell of 100 atoms at four k-points", "program": "Our DFT code, after the semilocal runs in VASP 6.6.1, with our own scripts for the search, the relaxations and the size correction", "known_error": "As it's run here, 20 levels of single donors were 0.15 eV from measured ones on average, or 50% of their mean depth, and mostly too deep. For impurities of all sorts it missed our pass mark in Ge, since it lacked over a fifth of the levels and it often mistook the change from one guest to another: 30 levels were 23% of the gap off on average, and mostly too high. The tests of the method as it's run here weren't blind: the calculation, and our rules for which values count, were refined after results on those cases had been seen, though nothing was fitted to them. With an earlier build of VASP, no larger supercell and the atoms held, a blind test missed our pass mark on 17 donors, whose depths were 0.19 eV from measured ones on average (79% of the mean depth)."}, "values": {"host_band_gap_eV": 0.56, "stable_charges": [1, 0], "transition_levels": [{"charges": "+1/0", "rests_on": "a hydrogen-like model with r²SCAN's band mass", "above_valence_band_eV": 0.55, "below_conduction_band_eV": 0.01, "kind": "shallow donor"}]}}}, "agreement": "The functionals r²SCAN+rVV10, HSE06 and DD-RSH-CAM agree that this defect can turn positive (a donor level), and that it is stable at a charge of +1 and 0. A level counts here however deep it is, and needn't dope the crystal. The one level that can be compared is (+1/0): r²SCAN+rVV10, HSE06 and DD-RSH-CAM make it shallow by the same hydrogen-like model, and differ by 2% of the gap. These results aren't independent: the hybrids start from r²SCAN+rVV10's structures and spins, or from each other's, and try no other charge, and r²SCAN+rVV10 takes HSE06's band edges.", "formation_energy_from_the_elements_in_mid_gap": {"about": "The guest comes from its element at 0 K, and any atom that it replaces returns to its own, so no compound limits their chemical potentials. The Fermi level is in the middle of HSE06's gap, and each method has its own lowest charge there. The elements have r²SCAN's structures and magnetic orders in each method, but for weak moments and moves worth under 0.05 eV, and any change that r²SCAN found in a larger supercell is added in each. Unless it's noted otherwise, the r²SCAN and rev-vdW-DF2 values are VASP's, shifted by our DFT code's difference from it on single points in r²SCAN. The HSE06 value comes from the same code and supercells as its levels, with no dispersion forces. The rev-vdW-DF2 value comes from single points in VASP on r²SCAN's structures and spins, at each charge within 0.5 eV of the lowest in r²SCAN. HSE06's and rev-vdW-DF2's formation energies haven't been checked against measurements.", "r²SCAN+rVV10": {"program": "VASP, shifted towards our DFT code", "charge": 1, "energy_eV": 1.17}, "HSE06": {"program": "our DFT code", "charge": 1, "energy_eV": 1.21, "by_charge_with_fermi_level_at_valence_band_top_eV": {"+1": 1.04}}, "rev-vdW-DF2": {"program": "VASP, shifted towards our DFT code", "charge": 1, "energy_eV": 1.3}, "agreement": {"on_the_sign": "they agree", "spread_eV": 0.13, "spread_as_percent_of_the_mean_size": 11}}, "explaining_quantities": {"about": "These are for the first supercell, and the charges that came out stable, except those whose energy is only an estimate. Each functional relaxes from the last one's structure, and stops once it's predicted to gain under 8 meV more (16 in r²SCAN, after its first step), so distances may be a few hundredths of an Å off its own minimum, or still the last one's. One k-point can split bonds that should be equal, by as much as 6% for a soft centre in a narrow gap, and so a splitting of that size doesn't show a real distortion. A guest's move off its site may be false too. Orbitals are Kohn–Sham ones at the supercell's one k-point, which misses the band edges, and count from that functional's own valence-band top with no correction for the cell's charge, so they aren't transition levels. The nearest atoms needn't all be bonded.", "host_band_edges_on_r²SCAN+rVV10's_structure_with_the_mean_potentials_aligned": {"r²SCAN+rVV10": {"valence_band_top_eV": 0.0, "conduction_band_bottom_eV": 0.03}, "HSE06": {"valence_band_top_eV": -0.16, "conduction_band_bottom_eV": 0.11}}, "host_static_permittivity_in_r²SCAN_principal_values": [12.6, 22.2, 22.2], "r²SCAN+rVV10": {"moments_and_shares": "within VASP's atomic spheres", "nearest_atoms_of_the_replaced_atom_Å": {"O": [2.22, 2.22, 2.22, 2.22]}, "by_charge": {"+1": {"no_atom_moved_in_this_functional": true, "nearest_atoms_Å": {"O": [2.23, 2.24, 2.24, 2.24]}, "guest_off_its_site_Å": 0.01, "largest_move_of_a_host_atom_Å": 0.08, "the_cell's_moment_μB": 0, "highest_filled_orbital": {"eV": -0.33, "percent_on_the_guest": 1}, "lowest_empty_orbital": {"eV": 0.97, "percent_on_the_guest": 11}}}}, "HSE06": {"moments_and_shares": "Hirshfeld's and Voronoi's, in our DFT code", "nearest_atoms_of_the_replaced_atom_Å": {"O": [2.21, 2.21, 2.21, 2.21]}, "by_charge": {"+1": {"nearest_atoms_Å": {"O": [2.2, 2.21, 2.21, 2.21]}, "guest_off_its_site_Å": 0.01, "largest_move_of_a_host_atom_Å": 0.09, "the_cell's_moment_μB": 0, "highest_filled_orbital": {"eV": -0.38, "percent_on_the_guest": 1}, "lowest_empty_orbital": {"eV": 1.38, "percent_on_the_guest": 6}}}}, "DD-RSH-CAM": {"moments_and_shares": "Hirshfeld's and Voronoi's, in our DFT code", "nearest_atoms_of_the_replaced_atom_Å": {"O": [2.2, 2.2, 2.2, 2.2]}, "by_charge": {"+1": {"nearest_atoms_Å": {"O": [2.19, 2.2, 2.2, 2.2]}, "guest_off_its_site_Å": 0.01, "largest_move_of_a_host_atom_Å": 0.09, "the_cell's_moment_μB": 0, "highest_filled_orbital": {"eV": -0.36, "percent_on_the_guest": 1}, "lowest_empty_orbital": {"eV": 1.63, "percent_on_the_guest": 6}}}}}, "structure": {"host": {"relaxed_in": "r²SCAN+rVV10", "relaxed_by": "our DFT code", "origin_choice": 2, "cell": {"a": 3.795, "c": 4.767}, "sites": [["Sn", "2c", 0.25, 0.25, 0.2403], ["O", "2a", 0.75, 0.25, 0]], "starting_structure": "a measured one from the Crystallography Open Database"}, "defect_in_r²SCAN+rVV10": {"supercell_vectors_Å": [[7.589, -3.795, 4.767], [3.795, 7.589, -4.767], [-3.795, 7.589, 4.767]], "the_16_nearest_atoms_from_the_guest_by_charge_Å": {"+1": [["O", 1.92, -0.01, -1.14], ["O", 0.02, 1.92, -1.15], ["O", 0.0, -1.92, -1.16], ["O", -1.92, 0.01, -1.15], ["Sn", 1.92, 1.9, -2.33], ["Sn", 1.92, -1.92, -2.32], ["Sn", -1.93, -1.92, -2.32], ["Sn", -1.91, 1.92, -2.33], ["Sn", 1.86, -1.88, 2.5], ["Sn", 1.87, 1.87, 2.5], ["Sn", -1.88, -1.87, 2.5], ["Sn", -1.88, 1.88, 2.5], ["Sn", -0.01, -3.83, -0.02], ["Sn", 0.01, 3.83, -0.02], ["Sn", -3.84, 0.01, -0.01], ["Sn", 3.84, 0.0, 0.0]]}}}, "notes": {"on all the methods": ["Charges from +3 to −3 were calculated, in a supercell of 48 atoms whose images lie 9.7 Å apart. There, at one mean-value k-point, away from Γ, VASP relaxed 30 defect structures with PBEsol, and then, with r²SCAN+rVV10, the best at each charge that the defect held. A relaxation stops, often at its first step in the second functional, once it is predicted to gain under 4 meV more in the first or 8 meV in the second (16 after its first step), and that gain is counted. One that runs out of steps may have up to 50 meV left. The size correction (after Kumagai and Oba) uses a static permittivity of 13 to 22 by axis. That permittivity may not be converged. Of the structures in PBEsol, 4 began from random distortions, at a charge of +1. Where PBEsol left other forms near the best there, the lowest few were relaxed in r²SCAN+rVV10 too. That stage found no clearly lower state that is counted. Its best at +3 was so far from stable in PBEsol that it was taken no further.", "Spin–orbit coupling is left out, and could move a level in the 6p shell of Bi by half an eV or more, though hardly one in its 6s shell.", "With so narrow a gap in r²SCAN the bands are far from parabolic, so the band mass is rough, and so is a shallow level's depth.", "Only the nearest neighbours are listed, so longer bonds may be left out.", "Every value leaves out spin–orbit coupling.", "The host was relaxed with its symmetry kept. On a coarser k-mesh that both codes took, VASP's gap with the supercell's PAW files differs from our DFT code's in HSE06 by +0.017 eV (+6.2%), and in DD-RSH-CAM by +0.030 eV (+8.4%).", "DD-RSH-CAM's share of exact exchange comes from the electronic permittivity in r²SCAN, and wasn't made self-consistent. Fitted to the screening in the random-phase approximation on r²SCAN's bands, its inverse range is 1.30 Å⁻¹.", "The search can still miss a lower structure. In 91 settled defects of a random sample, twelve further random starting structures at each charge that they held lowered the least energy at some Fermi level by over 0.1 eV in 11, in r²SCAN's first supercell. The median of those falls was 0.4 eV (17% of the gap), and the largest 1.9 eV. Counting unstable charges too, 27 of 424 states fell by over 0.1 eV. This record's values include no such further random structures.", "To scale any error here, 0.1 eV is 37% of this crystal's gap in HSE06. The tests and other runs of ours that the methods' notes cite mostly used earlier builds of the programs."], "on r²SCAN+rVV10": ["Aligned by the mean electrostatic potential, HSE06's valence-band top lies 0.16 eV below r²SCAN+rVV10's, and its conduction-band bottom 0.08 eV above r²SCAN+rVV10's, whose gap is 0.03 eV with the supercell's settings. Since its bands meet or nearly do, r²SCAN+rVV10's edges needn't be the same states as HSE06's, so whatever rests on them is rough. Unless it is said below, a deep level stays put while those edges move, so its depth changes by that edge's shift.", "With r²SCAN+rVV10, VASP also relaxed the states that are stable or nearly so in a larger supercell, of 100 atoms whose images lie 12.3 Å apart, and corrected them likewise. That changed their energies by +0.02 eV at +1. In that cell they and the perfect crystal were last relaxed with four k-points in place of one, which by itself changed their energies by up to 0.01 eV. The results include those changes, while the structures are the first cell's. Any other charge takes the change of the nearest one that was repeated. Counting from the valence-band top, the first cell alone gave (+1/0) shallow, about 0.011 eV from the conduction-band bottom by a hydrogen-like model.", "The level (+1/0) is shallow: no deeper state of its electron was found by a search that began in PBEsol, and a hydrogen-like model with a calculated band mass of 0.28 free-electron masses binds it by roughly 0.011 eV.", "At a charge of +1, it has 4 O at 2.24 Å, where Sn had 4 O at 2.22 Å.", "These energies put the crystal 40 meV per atom above its competing phases of other formulas, so it is taken as level with them, which narrows the chemical potentials' range or fixes them.", "With the Fermi level at the valence-band top, the formation energy is 2.86 eV at a charge of −1, 3.82 eV at −2 and 4.76 eV at −3. By these runs those charges are never stable, and in a larger cell the defect may not keep them.", "O₂ is taken as no richer than at 1000 K and 1 bar, and all else is at 0 K.", "The chemical potentials rest on energies at 0 K in r²SCAN+rVV10, by our DFT code, of the elements, the host and any competing phases, each relaxed within its symmetry and searched for lower magnetic states in small cells. Those phases were picked from lists of known and predicted crystals by earlier calculations and learned potentials' estimates, so one may have been missed. Unmeasured cells that seem to be only the host with a little of the guest weren't counted."], "on HSE06": ["Our DFT code then relaxed the perfect cell and five of the defect's structures in HSE06, on the same lattice but without dispersion forces. The perfect cell's atoms moved by up to 0.02 Å, which gained 0.05 eV, and the defect's structures were given the same moves beforehand. The valence-band top and the gap of 0.33 eV are HSE06's by our DFT code for the crystal's own cell, whose atoms were relaxed likewise, but on a k-mesh and with its symmetry kept. That widened the gap by 0.06 eV.", "At each structure's end our DFT code searched for a lower electronic state, with the net spin free. The atoms were held in that search, so it can miss a state that is lower only once they have moved. For the states that count it found none more than 0.03 eV lower.", "With r²SCAN+rVV10, VASP also relaxed the states that are stable or nearly so in a larger supercell, of 100 atoms whose images lie 12.3 Å apart, and corrected them likewise. That changed their energies by +0.02 eV at +1. In that cell they and the perfect crystal were last relaxed with four k-points in place of one, which by itself changed their energies by up to 0.01 eV. HSE06 wasn't run in that cell, and its energies at those charges are given the same changes. Any other charge takes the change of the nearest one that was repeated.", "As the Fermi level rises through the gap, the defect's charge goes from +1 to 0. (+1/0) is shallow: no deeper state of its electron was found, and a hydrogen-like model with a calculated band mass of 0.28 free-electron masses binds it by roughly 0.011 eV. No negative state was found to be stable in the gap.", "Counting from the valence-band top, the study from r²SCAN+rVV10's energies, in HSE06's gap of 0.27 eV on r²SCAN's structure, has (+1/0) shallow, about 0.011 eV from the conduction-band bottom by a hydrogen-like model.", "At a charge of +1, it has 4 O at 2.21 Å, where Sn had 4 O at 2.21 Å.", "The defect's own relaxation in HSE06 gained 0.01 eV at +1, 0.01 eV at 0, 0.08 eV at −1, 0.14 eV at −2 and 0.07 eV at −3.", "A shallow level's depth isn't the hybrid's own, since the model takes the mass and permittivity that the study in r²SCAN used."], "on DD-RSH-CAM": ["Our DFT code then relaxed the perfect cell and five of the defect's structures in DD-RSH-CAM, on the same lattice but without dispersion forces. The perfect cell's atoms moved by up to 0.03 Å, which gained 0.26 eV, and the defect's structures were given the same moves beforehand. The valence-band top and the gap of 0.56 eV are DD-RSH-CAM's by our DFT code for the crystal's own cell, whose atoms were relaxed likewise, but on a k-mesh and with its symmetry kept. That widened the gap by 0.20 eV. DD-RSH-CAM's share of exact exchange falls from 100% at short range to 13% at long range, which is the inverse of the crystal's electronic permittivity, and is half way between at 0.4 Å.", "At each structure's end our DFT code searched for a lower electronic state, with the net spin free. The atoms were held in that search, so it can miss a state that is lower only once they have moved. For the states that count it found none more than 0.03 eV lower.", "With r²SCAN+rVV10, VASP also relaxed the states that are stable or nearly so in a larger supercell, of 100 atoms whose images lie 12.3 Å apart, and corrected them likewise. That changed their energies by +0.02 eV at +1. In that cell they and the perfect crystal were last relaxed with four k-points in place of one, which by itself changed their energies by up to 0.01 eV. DD-RSH-CAM wasn't run in that cell, and its energies at those charges are given the same changes. Any other charge takes the change of the nearest one that was repeated.", "As the Fermi level rises through the gap, the defect's charge goes from +1 to 0. (+1/0) is shallow: no deeper state of its electron was found, and a hydrogen-like model with a calculated band mass of 0.28 free-electron masses binds it by roughly 0.011 eV. No negative state was found to be stable in the gap.", "Counting from the valence-band top, the study from r²SCAN+rVV10's energies, in HSE06's gap of 0.3 eV, has (+1/0) shallow, about 0.011 eV from the conduction-band bottom by a hydrogen-like model.", "At a charge of +1, it has 4 O at 2.20 Å, where Sn had 4 O at 2.20 Å.", "The defect's own relaxation in DD-RSH-CAM gained 0.01 eV at +1, 0.01 eV at 0, 0.12 eV at −1, 0.22 eV at −2 and 0.14 eV at −3.", "A shallow level's depth isn't the hybrid's own, since the model takes the mass and permittivity that the study in r²SCAN used. In our tests on oxides of Zn, Cd or main-group metals, DD-RSH-CAM's gap was usually wider than the measured one, in nine of them by 0.7 eV on average. So this gap may be too wide, and levels may lie nearer one edge or both than is given."]}, "run_times": ["HSE06 single point, with a search for lower states, in our DFT code (48 atoms): 163 s on 8 vCPUs (AMD EPYC).", "HSE06 relaxation, with a search for lower states, in our DFT code, 7 runs (48 atoms): 127 to 985 s each on 8 vCPUs (AMD EPYC, Intel Xeon).", "HSE06 band edges of the host in our DFT code (4 atoms): 5 s on 16 vCPUs (AMD EPYC).", "HSE06 relaxation of the host's own cell in our DFT code (4 atoms): 30 s on 8 vCPUs (Intel Xeon).", "HSE06 band edges of the host in our DFT code (4 atoms): 15 s on 8 vCPUs (AMD EPYC).", "DD-RSH-CAM single point, with a search for lower states, in our DFT code (48 atoms): 249 s on 8 vCPUs (AMD EPYC).", "DD-RSH-CAM relaxation, with a search for lower states, in our DFT code, 7 runs (48 atoms): 233 to 1,770 s each on 8 vCPUs (AMD EPYC, Intel Xeon).", "DD-RSH-CAM band edges of the host in our DFT code (4 atoms): 12 s on 16 vCPUs (AMD EPYC).", "DD-RSH-CAM relaxation of the host's own cell in our DFT code (4 atoms): 20 s on 8 vCPUs (AMD EPYC).", "DD-RSH-CAM band edges of the host in our DFT code (4 atoms): 45 s on 8 vCPUs (Intel Xeon).", "HSE06 single point of a reference in our DFT code, 2 runs (2 atoms): 22 to 30 s each on 8 vCPUs (AMD EPYC).", "r²SCAN+rVV10 single point, with a search for lower states, in our DFT code, 2 runs (48 atoms): 29 to 48 s each on 8 vCPUs (AMD EPYC, Intel Xeon).", "r²SCAN+rVV10 single point of a reference in our DFT code, 2 runs (2 atoms): 4 to 19 s each on 8 vCPUs (Intel Xeon)."]}